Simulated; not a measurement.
{"material": "amorphous Cu₅₁La₄₉", "nominal_atomic_percent": {"Cu": 51.0, "La": 49.0}, "how_its_cells_were_made": "The learned potential PET-MAD-S 1.6 cooled 6 melts of about 100 atoms (starting temperature 1300 to 1500 K) at 10 to 11 K/ps, with its pressure corrected to DFT's, to 45% of their starting temperature, and then to 300 K in a few ps. VASP, in r²SCAN at one k-point, without spin, then relaxed each glass's atoms and volume at 0 K. So fast a quench leaves more disorder than a real glass has, and the composition may really crystallise or unmix.", "cell": "Number 2 of 6. One cell's values scatter about the glass's.", "atoms_in_the_cell": {"Cu": 51, "La": 49}, "structure": {"method": "A learned potential's quench, relaxed in r²SCAN by VASP.", "cubic_cell_side_angstrom": 13.406, "positions_angstrom": {"Cu": [[11.99, 0.89, 12.61], [6.26, 10.74, 9.64], [8.09, 1.64, 6.24], [10.35, 4.84, 6.59], [10.75, 7.51, 7.27], [2.95, 8.0, 6.94], [11.91, 6.65, 3.22], [1.39, 11.65, 8.32], [10.5, 1.65, 1.37], [7.91, 4.38, 6.31], [11.52, 4.52, 4.33], [9.5, 10.58, 1.38], [13.04, 6.96, 1.01], [9.96, 0.49, 10.38], [5.02, 9.57, 12.5], [9.55, 0.12, 4.76], [12.04, 2.03, 3.43], [3.95, 11.82, 13.25], [11.84, 9.18, 2.65], [7.88, 12.39, 10.44], [2.11, 6.82, 0.77], [11.07, 5.97, 12.35], [5.9, 11.85, 11.81], [0.64, 3.58, 7.81], [3.89, 8.28, 4.61], [1.59, 11.92, 0.31], [0.02, 3.03, 12.18], [11.78, 8.43, 5.08], [12.94, 13.11, 7.6], [6.5, 5.26, 8.46], [6.85, 4.84, 4.08], [8.68, 13.35, 2.49], [4.95, 10.39, 4.03], [8.01, 1.95, 0.91], [6.84, 9.39, 5.32], [11.55, 12.53, 5.56], [2.69, 6.08, 5.49], [2.87, 8.03, 11.94], [12.67, 10.65, 4.41], [10.71, 10.38, 12.64], [9.93, 11.09, 10.2], [7.6, 1.38, 11.11], [3.45, 2.42, 2.01], [2.43, 3.71, 6.15], [0.93, 11.09, 2.62], [8.77, 6.11, 8.0], [5.62, 3.63, 0.92], [7.14, 3.46, 12.41], [1.63, 3.38, 10.28], [3.21, 2.0, 4.43], [3.92, 13.35, 5.78]], "La": [[0.76, 0.29, 5.04], [2.38, 1.08, 8.03], [9.31, 6.71, 4.76], [0.62, 6.03, 11.67], [6.12, 1.77, 3.21], [10.14, 3.02, 12.08], [5.27, 2.85, 6.42], [13.27, 6.13, 6.42], [9.46, 10.39, 4.35], [5.7, 6.7, 6.19], [12.62, 11.98, 10.84], [9.15, 2.84, 3.86], [1.03, 7.9, 3.47], [5.27, 1.07, 13.08], [11.68, 5.35, 9.22], [5.12, 7.83, 9.76], [6.65, 8.08, 2.68], [2.19, 0.74, 11.78], [2.93, 5.37, 8.68], [11.71, 12.43, 2.19], [0.62, 1.24, 1.2], [0.09, 9.55, 13.36], [4.17, 5.26, 3.06], [5.08, 3.39, 10.28], [6.68, 12.54, 5.3], [5.26, 6.55, 13.0], [1.05, 3.94, 3.7], [5.59, 0.2, 9.08], [8.26, 9.13, 8.01], [11.1, 8.37, 10.39], [10.05, 7.81, 0.96], [12.01, 4.32, 1.26], [12.04, 10.28, 7.42], [8.18, 6.07, 11.04], [7.83, 9.51, 11.92], [9.24, 12.93, 12.95], [3.1, 10.82, 10.65], [8.22, 4.97, 1.33], [2.81, 4.16, 13.2], [12.51, 1.81, 9.61], [11.53, 2.22, 6.37], [8.51, 2.94, 8.82], [3.38, 12.74, 2.76], [1.96, 10.57, 5.56], [3.41, 9.31, 1.49], [4.59, 10.61, 7.22], [1.16, 8.53, 9.2], [6.64, 11.37, 1.56], [9.3, 12.74, 7.81]]}}, "density": {"method": "The volume that VASP's r²SCAN gave after the learned potential's quench.", "known_error": "Against 31 measured amorphous metals it was 3% high on average, and its root-mean-square error in a change was 9%.", "g_per_cm3": 6.92}, "resistivity": {"method": "Calculated by the Kubo–Greenwood formula, in r²SCAN without spin, by our plane-wave PAW DFT code, at 500 eV on a shifted 3×3×3 mesh. The formula's delta function is broadened to a half-width of 0.1 eV at 1/e of its height. The conductivity is averaged over the axes. The structure is VASP's relaxed one, with no thermal motion, so the temperature enters only by the Fermi function. Spin–orbit coupling, localisation beyond the cell, and a real sample's impurities, voids and surfaces are left out.", "known_error": "It narrowly missed our bar on 93 measured amorphous metals with under 40% of Mn, Fe and Co. It was about 10% low on average, and the root-mean-square error of the logarithm was 26% (32% among films), against 53% for one constant. By a split made afterwards, the 71 that are based on transition metals give 21% against 28%, with 83% of clearly different pairs in the right order, where our bar is 85%. All ten that measure over 300 µΩ cm came out at 0.4 to 0.7 of that. Only one of the 93 held nitrogen, and none was a boride or phosphide of an early transition metal.", "at_300_k_microohm_cm": 138.0, "at_other_broadenings_microohm_cm": {"0.05 eV": 144.0, "0.2 eV": 140.0, "0.4 eV": 139.0}, "notes_on_the_results": {"cautions": ["Among the checked alloys that were calculated at 100 to 200 µΩ cm, one constant did as well as this method (22%), so a small difference from another such alloy may not be real."]}}, "density_of_states": {"method": "Our sums over the same levels, in r²SCAN without spin, by our plane-wave PAW DFT code, each broadened by exp(−x²/s²) with s = 0.15 eV, and counting both spins.", "known_error": "It wasn't checked against measurements. A measured Sommerfeld coefficient is larger than the bare one, by the electrons' coupling to vibrations and spins.", "at_the_fermi_level_per_ev_and_atom": 0.88}, "run_times": ["r²SCAN ground state and Kubo–Greenwood sums in our DFT code (100 atoms): 820 s on 16 vCPUs (AMD EPYC)."]}